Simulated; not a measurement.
{"formula": "Mg2V2O7", "space_group": "P-1", "property": "Raman spectrum", "method": {"name": "harmonic modes at Γ, from force constants, Born charges and Raman tensors by perturbation theory in r²SCAN, with Placzek's formula for a powder's areas at 532 nm and 300 K, off resonance", "program": "The DFT code, with our own scripts for the modes, their symmetries and their areas", "known_error": "In our tests on 40 insulators, half of 110 measured Raman lines were met within 1.4%, and nine in ten within 7%; the line of largest area was the one that is measured strongest in 8 of 10 crystals (whose spectra we took from memory), and no efficiency was set against a measured one."}, "notes": ["Strongest means of largest area. Widths aren't calculated, and a narrow line may stand taller.", "Only a few kinds of bond are examined in naming a mode's motion, so it may also stretch others.", "The remaining notes are on the crystal's structure and ground state.", "A real form can lie above another if it is made at high pressure or temperature. DFT can also misrank two forms, as r²SCAN puts rutile above anatase, and hcp Co above bcc.", "In our tests on thirteen oxides of pentavalent V, the gap in r²SCAN was from 13% narrower than the measured one to 30% wider, and more often wider."], "caution": "Some of these results are doubtful; see the notes after them.", "structure": {"cell": {"a": 4.93, "b": 5.407, "c": 10.593, "alpha": 101.01, "beta": 102.38, "gamma": 98.56}, "sites": [["Mg", "2i", 0.012, 0.2896, 0.084], ["Mg", "2i", 0.0738, 0.2869, 0.5832], ["V", "2i", 0.3575, 0.2905, 0.8634], ["V", "2i", 0.4621, 0.1524, 0.3598], ["O", "2i", 0.1325, 0.4599, 0.7863], ["O", "2i", 0.1925, 0.0784, 0.933], ["O", "2i", 0.2095, 0.0543, 0.4379], ["O", "2i", 0.2642, 0.6147, 0.5402], ["O", "2i", 0.2929, 0.5813, 0.0449], ["O", "2i", 0.317, 0.2636, 0.2345], ["O", "2i", 0.3981, 0.1193, 0.7096]], "relaxed_in": "r²SCAN", "starting_structure": "a measured one from the Crystallography Open Database"}, "values": {"lines_allowed_by_symmetry": 33, "strongest_line_cm-1": 901, "strongest_line_percent_of_area": 19, "strongest_line_efficiency_1e-9_per_cm_per_sr": 330, "total_efficiency_1e-9_per_cm_per_sr": 1700, "lines": [{"frequency_cm-1": 69, "symmetry": "Ag", "area_percent_of_strongest": 26, "kinetic_energy_and_motion": "O 57%, V 42%; shifts V₂O₇ groups"}, {"frequency_cm-1": 122, "symmetry": "Ag", "area_percent_of_strongest": 20, "kinetic_energy_and_motion": "O 60%, V 36%"}, {"frequency_cm-1": 129, "symmetry": "Ag", "area_percent_of_strongest": 65, "kinetic_energy_and_motion": "O 68%, V 27%; bends V₂O₇ groups"}, {"frequency_cm-1": 154, "symmetry": "Ag", "area_percent_of_strongest": 8, "kinetic_energy_and_motion": "O 67%, V 27%"}, {"frequency_cm-1": 164, "symmetry": "Ag", "area_percent_of_strongest": 15, "kinetic_energy_and_motion": "O 69%, V 25%"}, {"frequency_cm-1": 177, "symmetry": "Ag", "area_percent_of_strongest": 3, "kinetic_energy_and_motion": "O 53%, V 24%, Mg 23%"}, {"frequency_cm-1": 209, "symmetry": "Ag", "area_percent_of_strongest": 9, "kinetic_energy_and_motion": "Mg 44%, O 39%, V 16%"}, {"frequency_cm-1": 227, "symmetry": "Ag", "area_percent_of_strongest": 5, "kinetic_energy_and_motion": "O 35%, Mg 34%, V 31%"}, {"frequency_cm-1": 242, "symmetry": "Ag", "area_percent_of_strongest": 4, "kinetic_energy_and_motion": "Mg 68%, O 28%"}, {"frequency_cm-1": 250, "symmetry": "Ag", "area_percent_of_strongest": 21, "kinetic_energy_and_motion": "O 55%, Mg 37%"}, {"frequency_cm-1": 263, "symmetry": "Ag", "area_percent_of_strongest": 14, "kinetic_energy_and_motion": "O 53%, Mg 27%, V 20%"}, {"frequency_cm-1": 284, "symmetry": "Ag", "area_percent_of_strongest": 18, "kinetic_energy_and_motion": "O 56%, Mg 31%; bends V₂O₇ groups"}, {"frequency_cm-1": 295, "symmetry": "Ag", "area_percent_of_strongest": 13, "kinetic_energy_and_motion": "O 46%, Mg 44%"}, {"frequency_cm-1": 322, "symmetry": "Ag", "area_percent_of_strongest": 6, "kinetic_energy_and_motion": "O 62%, Mg 35%; bends V₂O₇ groups"}, {"frequency_cm-1": 338, "symmetry": "Ag", "area_percent_of_strongest": 2, "kinetic_energy_and_motion": "O 41%, Mg 38%, V 20%; stretches Mg–O"}, {"frequency_cm-1": 344, "symmetry": "Ag", "area_percent_of_strongest": 10, "kinetic_energy_and_motion": "O 56%, Mg 35%; bends V₂O₇ groups"}, {"frequency_cm-1": 349, "symmetry": "Ag", "area_percent_of_strongest": 4, "kinetic_energy_and_motion": "O 85%; bends V₂O₇ groups"}, {"frequency_cm-1": 360, "symmetry": "Ag", "area_percent_of_strongest": 7, "kinetic_energy_and_motion": "O 55%, Mg 31%; bends V₂O₇ groups"}, {"frequency_cm-1": 378, "symmetry": "Ag", "area_percent_of_strongest": 7, "kinetic_energy_and_motion": "O 72%, V 15%; bends V₂O₇ groups"}, {"frequency_cm-1": 398, "symmetry": "Ag", "area_percent_of_strongest": 4, "kinetic_energy_and_motion": "O 58%, Mg 31%; bends V₂O₇ groups"}, {"frequency_cm-1": 402, "symmetry": "Ag", "area_percent_of_strongest": 3, "kinetic_energy_and_motion": "O 68%, Mg 20%; bends V₂O₇ groups"}, {"frequency_cm-1": 410, "symmetry": "Ag", "area_percent_of_strongest": 10, "kinetic_energy_and_motion": "O 70%, V 16%; bends V₂O₇ groups"}, {"frequency_cm-1": 423, "symmetry": "Ag", "area_percent_of_strongest": 7, "kinetic_energy_and_motion": "O 91%; bends V₂O₇ groups"}, {"frequency_cm-1": 432, "symmetry": "Ag", "area_percent_of_strongest": 3, "kinetic_energy_and_motion": "O 69%, Mg 20%; bends V₂O₇ groups"}, {"frequency_cm-1": 475, "symmetry": "Ag", "area_percent_of_strongest": 2, "kinetic_energy_and_motion": "O 68%, V 22%; bends V₂O₇ groups"}, {"frequency_cm-1": 538, "symmetry": "Ag", "area_percent_of_strongest": 17, "kinetic_energy_and_motion": "O 67%, V 30%; stretches V–O symmetrically"}, {"frequency_cm-1": 749, "symmetry": "Ag", "area_percent_of_strongest": 9, "kinetic_energy_and_motion": "O 76%, V 23%; stretches V–O antisymmetrically"}, {"frequency_cm-1": 788, "symmetry": "Ag", "area_percent_of_strongest": 20, "kinetic_energy_and_motion": "O 79%, V 21%; stretches V–O"}, {"frequency_cm-1": 857, "symmetry": "Ag", "area_percent_of_strongest": 28, "kinetic_energy_and_motion": "O 73%, V 26%; stretches V–O antisymmetrically"}, {"frequency_cm-1": 875, "symmetry": "Ag", "area_percent_of_strongest": 11, "kinetic_energy_and_motion": "O 76%, V 23%; stretches V–O antisymmetrically"}, {"frequency_cm-1": 901, "symmetry": "Ag", "area_percent_of_strongest": 100, "kinetic_energy_and_motion": "O 84%, V 15%; stretches V–O"}, {"frequency_cm-1": 922, "symmetry": "Ag", "area_percent_of_strongest": 27, "kinetic_energy_and_motion": "O 83%, V 16%; stretches V–O"}, {"frequency_cm-1": 1040, "symmetry": "Ag", "area_percent_of_strongest": 20, "kinetic_energy_and_motion": "O 77%, V 22%; stretches V–O antisymmetrically"}], "optical_modes_by_where_symmetry_allows_them": {"Raman": "33Ag", "infrared": "30Au"}, "mean_electronic_permittivity": 3.76}, "ground_state": {"method": "r²SCAN", "program": "dft", "energy_above_hull_meV_per_atom": 9, "magnetic_order": "none"}, "notes_on_the_results": {"notes": ["The line at 129 cm⁻¹ is 65% as strong as the strongest, so the calculation's error could make them change places.", "In the vibration at 901 cm⁻¹, with the largest move of an atom taken as 0.1 Å, the first-order changes of length include −0.03 to +0.12 Å for V–O (1.63 to 1.81 Å long, and changing most at 1.70) and −0.06 to 0.00 Å for Mg–O (1.99 to 2.27 Å long, and changing most at 2.06).", "A separate calculation of its harmonic spectrum, by frozen waves, found no imaginary mode at its own wavevectors.", "The remaining notes are on the crystal's structure and ground state.", "The crystal lies 9 meV per atom above another structure of this formula, a measured one (COD 9009746) in space group P2_1/c."]}, "run_times": {"this_property": ["r²SCAN DFPT Γ-point phonons, permittivity and Born charges with their ground state (22 atoms, 40 k-points, further k-points of its own for the field's response): 5 s on one H100 GPU.", "r²SCAN DFPT Raman tensors and χ⁽²⁾ with their ground state (22 atoms, 24 k-points, 32-point k-mesh for the density and further k-points of its own for the field's response): 58 s on 16 vCPUs (AMD EPYC).", "Together these used 15 vCPU-minutes and 5 s of an H100."]}}